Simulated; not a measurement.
{"formula": "HfTi2S6", "space_group": "P-31m", "property": "phonon spectrum", "method": {"name": "harmonic phonons by finite displacements in r²SCAN+rVV10", "program": "The DFT code for the forces and phonopy 4.13 for the interpolation, with our own scripts for the force constants and sums", "known_error": "In our tests of r²SCAN on insulators without moments, the highest optical frequency at Γ, without any longitudinal shift, was typically 1.3% from the measured one (91 crystals) and the entropy at 298 K 1.2% (62), with nine in ten within about 6 and 4%, but one soft polar mode was 30% too low."}, "notes": ["The force constants are from frozen waves at 4 distinct wavevectors, on a superlattice that is at least 11 Å across.", "The LO–TO splitting is from Born charges and ε∞ found by perturbation theory with r²SCAN.", "The optical frequencies at Γ are without the shift of the longitudinal modes.", "The sums over the modes are given whether or not the crystal survives to each temperature, and leave out anharmonicity and thermal expansion.", "An instability between the calculated wavevectors could be missed, as could a weak one to a uniform strain.", "The Debye temperature is that of a Debye spectrum with the same mean frequency, and can lie far from the usual one, which rests on the sound waves.", "The dispersion's lines are in the reciprocal axes of the conventional cell, and run from Γ up to the wave that doubles the primitive cell. A point with * is interpolated, which is least sure for the lowest branches, and can make a real mode imaginary. At ζ = 0 the longitudinal modes have their shift for that direction.", "The values leave out spin–orbit coupling."], "caution": "Some of these results are doubtful; see the notes after them.", "structure": {"cell": {"a": 6.043, "c": 5.788}, "sites": [["Hf", "1a", 0, 0, 0], ["Ti", "2c", "1/3", "2/3", 0], ["S", "6k", 0.3446, 0, 0.2445]], "relaxed_in": "r²SCAN+rVV10", "starting_structure": "a calculated one from the Alexandria database"}, "values": {"has_imaginary_modes": false, "highest_frequency_cm-1": 382, "optical_frequencies_at_gamma_cm-1": [71, 76, 124, 124, 179, 179, 211, 211, 245, 245, 250, 251, 251, 256, 276, 276, 311, 311, 322, 324, 329, 329, 346, 356], "highest_longitudinal_frequency_at_gamma_cm-1": 377, "frequencies_at_zone_boundary_cm-1": {"A": [30, 30, 54, 73, 76, 132, 132, 182, 182, 211, 211, 243, 243, 246, 246, 251, 258, 272, 272, 316, 316, 318, 323, 327, 327, 339, 382], "M": [51, 74, 75, 80, 90, 110, 160, 183, 194, 195, 196, 224, 239, 239, 254, 261, 278, 281, 287, 306, 316, 322, 328, 340, 342, 353, 369], "L": [51, 76, 77, 79, 92, 116, 153, 178, 190, 192, 197, 225, 236, 241, 252, 261, 282, 283, 287, 315, 315, 321, 321, 342, 343, 343, 351]}, "dispersion_cm-1": {"(ζ, 0, 0)": {"ζ = 0": [0, 0, 0, 71, 76, 124, 162, 179, 211, 211, 245, 245, 250, 251, 251, 256, 276, 276, 309, 311, 322, 324, 329, 329, 346, 347, 356], "ζ = 1/4*": [32, 53, 75, 81, 84, 136, 139, 164, 203, 208, 223, 237, 243, 244, 258, 264, 274, 275, 293, 306, 322, 324, 330, 338, 345, 349, 360], "ζ = 1/2": [51, 74, 75, 80, 90, 110, 160, 183, 194, 195, 196, 224, 239, 239, 254, 261, 278, 281, 287, 306, 316, 322, 328, 340, 342, 353, 369]}, "(ζ, ζ, 0)": {"ζ = 0": [0, 0, 0, 71, 76, 124, 162, 179, 211, 211, 245, 245, 250, 251, 251, 256, 276, 276, 309, 311, 322, 324, 329, 329, 346, 347, 356], "ζ = 1/3*": [56, 77, 77, 91, 91, 107, 176, 176, 187, 192, 211, 211, 225, 241, 241, 270, 277, 277, 279, 305, 305, 320, 320, 334, 360, 360, 381], "ζ = 1/2": [51, 74, 75, 80, 90, 110, 160, 183, 194, 195, 196, 224, 239, 239, 254, 261, 278, 281, 287, 306, 316, 322, 328, 340, 342, 353, 369]}, "(0, 0, ζ)": {"ζ = 0": [0, 0, 0, 71, 76, 124, 124, 179, 179, 211, 211, 245, 245, 251, 251, 251, 256, 276, 276, 311, 311, 322, 324, 329, 329, 346, 377], "ζ = 1/4*": [22, 22, 40, 73, 75, 128, 128, 180, 180, 211, 211, 244, 244, 249, 249, 251, 257, 274, 274, 313, 313, 320, 323, 328, 328, 343, 380], "ζ = 1/2": [30, 30, 54, 73, 76, 132, 132, 182, 182, 211, 211, 243, 243, 246, 246, 251, 258, 272, 272, 316, 316, 318, 323, 327, 327, 339, 382]}}, "density_of_states": {"bin_width_cm-1": 20, "percent_of_modes": [0, 1, 4, 7, 7, 2, 3, 2, 3, 7, 6, 6, 9, 10, 5, 8, 11, 8, 3, 0]}, "mean_frequency_cm-1": 227, "mean_frequency_by_element_cm-1": {"Hf": 108, "Ti": 196, "S": 258}, "debye_temperature_of_the_mean_frequency_K": 436, "widest_gap_cm-1": 0, "zero_point_energy_meV_per_atom": 42.2, "vibrational_free_energy_meV_per_atom": {"50 K": 42, "100 K": 39, "200 K": 25, "298 K": 1, "600 K": -113, "1000 K": -322}, "vibrational_entropy_J_per_K_mol_atoms": {"50 K": 2.6, "100 K": 7.9, "200 K": 19.0, "298 K": 27.4, "600 K": 43.8, "1000 K": 56.3}, "isochoric_heat_capacity_J_per_K_mol_atoms": {"50 K": 4.6, "100 K": 11.7, "200 K": 19.6, "298 K": 22.3, "600 K": 24.2, "1000 K": 24.7}, "isochoric_specific_heat_at_298_K_J_per_g_K": 0.43, "mean_on_site_force_constant_N_per_m": {"Hf": 192, "Ti": 139, "S": 135}, "rms_displacement_along_one_axis_at_298_K_Å": {"Hf": 0.097, "Ti": 0.107, "S": 0.089}, "rms_displacement_along_one_axis_at_0_K_Å": {"Hf": 0.036, "Ti": 0.051, "S": 0.049}, "rms_displacement_by_axis_at_298_K_Å": {"Hf": {"c": 0.122, "perpendicular to c": 0.081}, "Ti": {"c": 0.132, "perpendicular to c": 0.093}, "S": {"c": 0.096, "perpendicular to c": 0.086}}}, "ground_state": {"method": "r²SCAN+rVV10", "program": "dft", "energy_above_hull_meV_per_atom": 14, "magnetic_order": "none"}, "notes_on_the_results": {"notes": ["The zone's boundary is listed only where a wave doubles the cell. The softest mode there has 42% of its kinetic energy on Hf, 36% on S and 22% on Ti, and moves the atoms mostly perpendicular to c.", "The spectrum has no gap wider than 6 cm⁻¹.", "The displacements are rough, since they rest on long waves that slide layers, chains or molecules past one another.", "The remaining notes are on the crystal's structure and ground state.", "At its size, the gap in r²SCAN+rVV10 is typically 20 to 40% too narrow, by our tests, and can be under half the real one."]}, "run_times": {"this_property": ["r²SCAN+rVV10 single point, 31 runs: from 12 s (9 atoms, 288 k-points) to 87 s (18 atoms, 144 k-points) on 16 vCPUs, summing to 15 min.", "r²SCAN DFPT permittivity and Born charges with their ground state (9 atoms, 150 k-points, 8×8×8 k-mesh for the density and further k-points of its own for the field's response): 58 s on 16 vCPUs (AMD EPYC).", "phonopy, phonon spectrum and thermal properties from given force constants (9 atoms): 2 s on 4 vCPUs (AMD EPYC).", "phonopy, phonon density of states from given force constants (9 atoms): 1 s on 4 vCPUs (AMD EPYC).", "phonopy, phonon dispersion from given force constants (9 atoms): 1 s on 4 vCPUs (AMD EPYC).", "Together these used 4.2 vCPU-hours."]}}